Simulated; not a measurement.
{"formula": "C10H10F2S2", "space_group": "P-1", "property": "band gap", "method": {"name": "HSE06, without phonons or spin–orbit coupling, but for the values that name the coupling", "program": "dft", "known_error": "In our tests on crystals of molecules or rare-gas atoms, HSE06's gap was 2 to 4.6 eV narrower than our G₀W₀'s and 3.8 narrower than one measured band gap, though 0.3 above one edge of absorption."}, "notes": ["Coordinates of k are in the reciprocal axes of the conventional cell."], "structure": {"cell": {"a": 5.18, "b": 7.567, "c": 12.797, "alpha": 83.03, "beta": 84.33, "gamma": 75.15}, "sites": [["C", "2i", 0.0286, 0.4367, 0.2063], ["C", "2i", 0.0157, 0.4229, 0.7168], ["C", "2i", 0.0219, 0.0779, 0.6712], ["C", "2i", 0.1325, 0.1702, 0.0617], ["C", "2i", 0.1041, 0.6923, 0.9403], ["C", "2i", 0.1504, 0.5636, 0.8681], ["C", "2i", 0.2617, 0.2949, 0.204], ["C", "2i", 0.2517, 0.2755, 0.5362], ["C", "2i", 0.2527, 0.0841, 0.5888], ["C", "2i", 0.318, 0.1615, 0.1347], ["H", "2i", 0.0288, 0.9363, 0.7027], ["H", "2i", 0.0619, 0.3379, 0.4999], ["H", "2i", 0.1567, 0.5451, 0.3311], ["H", "2i", 0.1716, 0.8628, 0.3627], ["H", "2i", 0.1734, 0.0687, 0.0055], ["H", "2i", 0.2501, 0.682, 0.9973], ["H", "2i", 0.2368, -0.0008, 0.5271], ["H", "2i", 0.4125, 0.2711, 0.4739], ["H", "2i", 0.4425, 0.0215, 0.6242], ["H", "2i", 0.4998, 0.0523, 0.1404], ["S", "2i", 0.0274, 0.1959, 0.7857], ["S", "2i", 0.3077, 0.4302, 0.6246], ["F", "2i", 0.3793, 0.4308, 0.8702], ["F", "2i", 0.4422, 0.2861, 0.275]], "relaxed_in": "r²SCAN+rVV10", "starting_structure": "a measured one from the Crystallography Open Database"}, "values": {"band_gap_eV": 4.21, "gap_type": "direct", "valence_top_at": "zone-boundary point k = (0.5, 0.5, 0.5)", "conduction_bottom_at": "zone-boundary point k = (0.5, 0.5, 0.5)", "least_direct_gap_eV": 4.21, "band_gap_with_spin_orbit_eV": 4.21}, "ground_state": {"method": "r²SCAN+rVV10", "program": "dft", "energy_above_hull_meV_per_atom": 178, "band_gap_eV": 3.34, "magnetic_order": "none"}, "notes_on_the_results": {"notes": ["The valence bands are as high at the zone-boundary point k = (0.5, 0, 0.5), to within 0.01 eV.", "Spin–orbit coupling doesn't change the gap in r²SCAN on this structure, and so is taken not to change HSE06's.", "The remaining notes are on the crystal's structure and ground state.", "Its volume ends 8% smaller than in the measured structure from which it began. The calculation leaves out thermal and zero-point expansion."]}, "run_times": {"this_property": ["HSE06 single point with band energies (48 atoms, 16 k-points, bands at 4 k-points): 28 s on 16 vCPUs (AMD EPYC).", "r²SCAN single point, 2 runs (48 atoms): 6 s (24 k-points) and 17 s (96 k-points) on 16 vCPUs (AMD EPYC).", "r²SCAN single point with band energies, 3 runs (48 atoms, 24 k-points): from 11 s (bands at 30 k-points) to 20 s (bands at 107 k-points) on 16 vCPUs (AMD EPYC), summing to 47 s.", "r²SCAN+SOC single point with band energies (48 atoms, 24 k-points, with a search for the band edges over many further k-points): 20 s on 16 vCPUs (AMD EPYC).", "Together these used 31 vCPU-minutes.", "Of these, the runs added for a study of the band edges with spin–orbit coupling (methods run: r²SCAN, r²SCAN+SOC) used 24 vCPU-minutes.", "A calculation may also rest on runs that weren't added for it."]}}